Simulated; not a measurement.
{"formula": "C12H17ClN4O", "space_group": "P-1", "property": "spin–orbit splittings at the band edges", "method": {"name": "r²SCAN with spin–orbit coupling", "program": "dft", "known_error": "In our tests on 11 semiconductors with no atom heavier than tellurium, r²SCAN's split-off energies were typically 5% under the measured ones (in Carrier and Wei, arXiv:cond-mat/0403409), while its gaps are usually too narrow, and its spin splittings have had only one test against measurement (Sakano et al., arXiv:1205.3005)."}, "notes": ["The bands, and so the gap, were made self-consistent with spin–orbit coupling, with no atom moved.", "The crystal has an inversion, which with time reversal keeps every level twofold, so no band's spins are split.", "Coordinates of k are in the reciprocal axes of the conventional cell.", "The remaining notes are on the crystal's structure and ground state.", "In a crystal of molecules, the gap in r²SCAN+rVV10 was typically 35 to 45% narrower than by G₀W₀ in our tests."], "values": {"r²SCAN_gap_without_the_coupling_eV": 3.17, "r²SCAN_gap_with_the_coupling_eV": 3.17, "valence_top_at": "zone-boundary point k = (0.5, 0, 0)", "conduction_bottom_at": "zone-boundary point k = (0, 0.5, 0)", "valence_spin_splitting_meV": 0, "valence_spin_splitting_coefficient_α_eV_Å": 0, "conduction_spin_splitting_meV": 0, "conduction_spin_splitting_coefficient_α_eV_Å": 0}, "structure": {"cell": {"a": 8.337, "b": 8.534, "c": 8.738, "alpha": 83.89, "beta": 84.55, "gamma": 91.01}, "sites": [["C", "2i", 0.0279, 0.2511, 0.0953], ["C", "2i", 0.085, 0.6321, 0.2927], ["C", "2i", 0.0809, 0.8111, 0.2872], ["C", "2i", 0.0962, 0.9838, 0.8057], ["C", "2i", 0.1487, 0.8669, 0.4295], ["C", "2i", 0.2156, 0.212, 0.6363], ["C", "2i", 0.2587, 0.5793, 0.2993], ["C", "2i", 0.2427, 0.7506, 0.855], ["C", "2i", 0.2513, 0.9164, 0.829], ["C", "2i", 0.3215, 0.8135, 0.4375], ["C", "2i", 0.3324, 0.6353, 0.4379], ["C", "2i", 0.3942, 1.0005, 0.8571], ["H", "2i", 0.0112, 0.5769, 0.3953], ["H", "2i", 0.0342, 0.5926, 0.1925], ["H", "2i", 0.0733, 0.8179, 0.5342], ["H", "2i", 0.157, 0.8628, 0.1849], ["H", "2i", 0.1474, 0.4447, 0.9819], ["H", "2i", 0.1436, 0.9952, 0.4226], ["H", "2i", 0.1723, 0.2639, 0.5288], ["H", "2i", 0.2558, 0.269, -0.0067], ["H", "2i", 0.2619, 0.4509, 0.3026], ["H", "2i", 0.269, 0.5772, 0.5455], ["H", "2i", 0.2673, 0.305, 0.6947], ["H", "2i", 0.3102, 0.1307, 0.6076], ["H", "2i", 0.3313, 0.6276, 0.1929], ["H", "2i", 0.3708, 0.8522, 0.5393], ["H", "2i", 0.3952, 0.8699, 0.3358], ["H", "2i", 0.4583, 0.6014, 0.4368], ["H", "2i", 0.5029, 0.9293, 0.8595], ["O", "2i", 0.4017, 0.1388, 0.8858], ["N", "2i", 0.0399, 0.0997, 0.1463], ["N", "2i", 0.0819, 0.1281, 0.7307], ["N", "2i", 0.1106, 0.6648, 0.8888], ["N", "2i", 0.1594, 0.3317, 0.0296], ["Cl", "2i", 0.4193, 0.6434, 0.8457]], "relaxed_in": "r²SCAN+rVV10", "starting_structure": "a measured one from the Crystallography Open Database"}, "ground_state": {"method": "r²SCAN+rVV10", "program": "dft", "energy_above_hull_meV_per_atom": 189, "magnetic_order": "none"}, "notes_on_the_results": {"notes": ["Without the coupling, neither edge is a threefold level that lies clear of the other bands, so no split-off energy is given."]}, "run_times": {"this_property": ["r²SCAN single point, 2 runs (70 atoms): 7 s (16 k-points) and 28 s (80 k-points) on 16 vCPUs.", "r²SCAN single point with band energies, 2 runs (70 atoms, 16 k-points): 13 s (bands at 54 k-points) and 18 s (bands at 95 k-points) on 16 vCPUs (AMD EPYC).", "r²SCAN+SOC single point with band energies (70 atoms, 16 k-points, with a search for the band edges over many further k-points): 20 s on 16 vCPUs (AMD EPYC).", "Together these used 23 vCPU-minutes."]}}